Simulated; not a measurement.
{"series": "Guests making the same hops into vacancies of amorphous TaB₂, in which only the guest changes", "guest": "Be", "host": "amorphous TaB₂", "what": "One Be atom on a site of Ta, hopping into a vacancy of that site's element beside it. A real glass needn't diffuse by vacancies, which can close up, above all when it's warm.", "method": "Plane-wave PAW DFT in our DFT code, in neutral cells at the host's own lattice, with a Gaussian smearing of 0.1 eV and no vibrational terms. r²SCAN relaxed the atoms to about 0.025 eV/Å, and ran climbing-image elastic bands to 0.06, at the one k-point (¼, ¼, ¼) and without the program's default test that a top has only one unstable direction. Its energies are single points with a search for lower electronic states, on a shifted 2×2×2 mesh, with a smooth cutoff centred on 510 eV, and are extrapolated to no smearing. PBEsol and RPBE have the same structures, scaled to the host's volume in that functional, with no relaxation or search of their own, so a very low barrier can come out negative. They start from r²SCAN's state, or for a foreign guest from V to Ni afresh, with a moment on it.", "search": "The learned potential PET-MAD-S 1.6 tried 24 random vacancies, each with up to three of its nearest like atoms. 24 stayed open at both ends of a hop with a barrier, and each took its easiest such hop. r²SCAN ran 12 of them for the host's own atom, and these are among those that it confirmed. So they aren't a fair sample of all its sites, and probably favour that atom over a guest. A guest starts from that atom's band. The potential also relaxed three bowed paths for it, and r²SCAN ran the lowest that went another way, if that was about as low. Other neighbours' hops, and the vacancy's way back round the guest, weren't tried.", "definitions": "The substitution energy is that of exchanging a host atom for the guest, with both elements as reservoirs. It and the binding count from any lower state to which the host relaxed once its atom was put back (host_settled_by_eV). A vacancy's formation energy is against its own element too. The binding is positive where the guest makes the vacancy cheaper to form. The barrier is the path's top over its start. The activation over the host's own atom is the guest's barrier, less that atom's on the same hop and less the binding. An element's reference is its crystal, relaxed in each functional: hexagonal close-packed Be; body-centred cubic Ta. A rate is (kT/h) exp(−barrier/kT), with that prefactor assumed, for a guest that is already at the start. It ignores the hop back, and so is no rate of diffusion. Neighbours lie within 0.45 Å of the sum of the two covalent radii. Charges and volumes are Bader's, and are null where the program warned of unstable basins at or beside the guest, and for Be, whose charges proved erratic. Moments are Hirshfeld's, and in a host that is otherwise no magnet a small one on the cell alone may be an artefact. atoms_near lists those within 3.6 Å of the guest, by their x, y and z from it in Å. band is at the one k-point, and gives each image's distance of the guest from its start in Å, and its energy in eV. Of the other bands, an unfinished one was usually stopped as too high, so its top is no saddle, and one to no well ends under 0.05 eV below its top. band's_warnings are the program's own codes. estimated_change_at_a_relaxed_volume_eV comes from the pressures and the bulk modulus, and isn't included in any value.", "lab_check": "This sort of host hasn't been checked. In metallic glasses, changes between guests in the main method's mean activation over the host's own atom missed those in measured activation energies of diffusion by 105% of their size.", "known_errors": "Sites differ, and one guest's barriers in one host scatter by a median 60% of their mean. A missed path leaves a barrier too high. Twice as many bowed paths from another seed moved 48 barriers by a mean of 0.000 eV (0.0% of their mean size). Going from the one k-point to the mesh moved 1309 barriers of voids and vacancies by a mean of 0.05 eV (5% of their mean size), and a 3×3×3 mesh then moved 16 voids' barriers by a mean of 0.02 eV (1% of their mean size). VASP's r²SCAN, on the same structures, differed from 23 barriers by a mean of 0.005 eV (0.5% of their mean size). The test of a top's order left 13 voids' barriers unchanged, 12 of them in metallic glasses. Three more, in trial cells of nitrides, gave no comparison, as the repeat found a lower start. No larger cell was tried.", "the_host": {"cells": "3 periodic cells with no surface, chosen from four or five for a low energy and no strong Bragg peak, though so small a cell can be partly ordered or demixed. Learned potentials quenched them from the melt (NEP89, under 1 GPa, at about 40 K/ps). The learned PET-MAD-S 1.6 annealed each briefly and kept whichever of 520 or more local disturbances, swaps of unlike atoms among them, lowered it, and r²SCAN relaxed it to about zero stress. Such a glass can still settle further, and a deposited film can be more porous, less pure or crystalline.", "atoms_in_a_cell": {"B": 80, "Ta": 40}, "in_r²SCAN_without_spin": {"density_g_cm3": 11.28, "one_cell's_rough_bulk_modulus_GPa": 250, "states_at_the_Fermi_level_per_eV_and_atom": 0.24, "mean_Bader_charges_e": {"B": -0.72, "Ta": 1.44}}}, "over_the_hops": {"on_Ta_sites": {"substitution_energy_eV": {"count": 4, "mean": {"r²SCAN": 1.9, "PBEsol": 1.99, "RPBE": 1.78}, "r²SCAN's_range": [1.29, 2.62], "r²SCAN's_standard_error": 0.3, "methods'_agreement_beyond_0.05_eV": {"on_each_member's_sign": {"agree": 4, "disagree": 0}, "on_each_pair's_order": {"agree": 6, "disagree": 0}}}, "binding_to_the_vacancy_eV": {"count": 2, "mean": {"r²SCAN": -0.23, "PBEsol": -0.23, "RPBE": -0.21}, "r²SCAN's_range": [-0.35, -0.1], "r²SCAN's_standard_error": 0.12, "methods'_agreement_beyond_0.05_eV": {"on_each_member's_sign": {"agree": 2, "disagree": 0}, "on_each_pair's_order": {"agree": 1, "disagree": 0}}}, "barrier_eV": {"count": 2, "mean": {"r²SCAN": 0.57, "PBEsol": 0.52, "RPBE": 0.55}, "r²SCAN's_range": [0.47, 0.66], "r²SCAN's_standard_error": 0.09, "methods'_agreement_beyond_0.05_eV": {"on_each_member's_sign": {"agree": 2, "disagree": 0}, "on_each_pair's_order": {"agree": 1, "disagree": 0}}}, "activation_over_the_host's_own_atom_eV": {"count": 2, "mean": {"r²SCAN": -0.85, "PBEsol": -0.87, "RPBE": -0.82}, "r²SCAN's_range": [-1.37, -0.33], "r²SCAN's_standard_error": 0.52, "methods'_agreement_beyond_0.05_eV": {"on_each_member's_sign": {"agree": 2, "disagree": 0}, "on_each_pair's_order": {"agree": 1, "disagree": 0}}}}}, "hops": [{"hop": 1, "cell": 1, "between_sites_of": "Ta", "no_barrier": "The guest hardly rests at its start, as its path rises by under 0.05 eV, on the band or in the single points.", "no_binding": "The pair falls from its start with hardly any barrier, so that is no resting place.", "substitution_energy_eV": {"r²SCAN": 2.62, "PBEsol": 2.75, "RPBE": 2.46}, "barrier_of_the_host's_own_atom_eV": {"r²SCAN": 1.9, "PBEsol": 2.16, "RPBE": 1.85}, "vacancy's_formation_energy_with_no_guest_eV": {"r²SCAN": 2.58, "PBEsol": 2.84, "RPBE": 2.42}, "in_r²SCAN": {"with_no_vacancy": {"distance_from_the_site_Å": 0.7, "neighbours": {"B": {"count": 4, "shortest_Å": 1.91, "mean_Å": 2.09}, "Ta": {"count": 5, "shortest_Å": 2.51, "mean_Å": 2.82}}, "charge_e": null, "moment_μB": 0.0}, "at_the_start": {"neighbours": {"B": {"count": 3, "shortest_Å": 2.01, "mean_Å": 2.04}, "Ta": {"count": 4, "shortest_Å": 2.63, "mean_Å": 2.89}}, "charge_e": null, "moment_μB": 0.0, "atoms_near": "B 1.46 -1.38 -0.19; B 0.83 -1.22 1.39; B 0.81 1.91 -0.04; B -0.89 -1.32 1.62; B -1.80 -1.84 0.32; B -0.66 2.41 0.75; B 0.79 -1.81 -1.72; Ta 2.48 0.47 0.74; Ta -0.01 0.71 2.65; Ta 1.78 1.44 -2.06; Ta -0.97 2.45 -1.61; B -0.28 0.69 -3.02; B -2.31 2.07 0.30; B 0.63 -0.74 -3.04; Ta -1.42 -1.82 -2.26; B 1.98 -0.82 2.64; Ta 0.09 -3.38 0.38; B -3.10 -1.23 -0.70; B 2.11 -2.67 -1.07"}}}, {"hop": 2, "cell": 1, "between_sites_of": "Ta", "no_barrier": "From both sites the guest relaxed to within 1 Å of one place, so it makes no hop between them.", "no_binding": "The guest's places with and without the vacancy are 1.1 Å apart, so the difference between two sites might count as binding.", "doubts": ["At the start, the guest lies over 1 Å from its place in the hop of the host's own atom."], "substitution_energy_eV": {"r²SCAN": 2.13, "PBEsol": 2.23, "RPBE": 2.02}, "barrier_of_the_host's_own_atom_eV": {"r²SCAN": 2.4, "PBEsol": 2.49, "RPBE": 2.32}, "vacancy's_formation_energy_with_no_guest_eV": {"r²SCAN": 2.21, "PBEsol": 2.64, "RPBE": 2.1}, "in_r²SCAN": {"with_no_vacancy": {"distance_from_the_site_Å": 0.6, "neighbours": {"B": {"count": 3, "shortest_Å": 2.04, "mean_Å": 2.14}, "Ta": {"count": 4, "shortest_Å": 2.55, "mean_Å": 2.73}}, "charge_e": null, "moment_μB": 0.0}, "at_the_start": {"neighbours": {"B": {"count": 4, "shortest_Å": 1.91, "mean_Å": 1.97}, "Ta": {"count": 1, "shortest_Å": 2.61, "mean_Å": 2.61}}, "charge_e": null, "moment_μB": 0.0, "atoms_near": "B -1.83 -0.50 -0.29; B 1.64 1.04 0.12; B 0.77 1.37 -1.21; B 1.48 0.13 1.42; B -1.60 -1.58 1.00; B 0.85 -1.22 2.05; B -2.36 1.10 -0.07; Ta -1.15 0.85 -2.19; B -0.87 -1.16 2.48; B 1.46 0.49 -2.52; B -0.26 -2.50 1.65; B 1.30 2.72 -0.34; B 3.07 0.24 0.66; B 0.42 -2.91 -1.31; B 2.01 -2.20 -1.38; Ta 0.16 0.67 3.37; B 2.68 -0.73 -2.11; B -3.18 -0.52 -1.48; B -2.29 2.48 -1.11; B -1.38 2.17 2.48"}}}, {"hop": 3, "cell": 2, "between_sites_of": "Ta", "doubts": ["Some of these results are doubtful; see the notes after them."], "barrier_eV": {"r²SCAN": 0.47, "PBEsol": 0.46, "RPBE": 0.45}, "end_over_start_eV": {"r²SCAN": 0.4, "PBEsol": 0.31, "RPBE": 0.35}, "substitution_energy_eV": {"r²SCAN": 1.29, "PBEsol": 1.42, "RPBE": 1.2}, "binding_to_the_vacancy_eV": {"r²SCAN": -0.35, "PBEsol": -0.33, "RPBE": -0.34}, "activation_over_the_host's_own_atom_eV": {"r²SCAN": -1.37, "PBEsol": -1.47, "RPBE": -1.36}, "barrier_of_the_host's_own_atom_eV": {"r²SCAN": 2.2, "PBEsol": 2.27, "RPBE": 2.14}, "vacancy's_formation_energy_with_no_guest_eV": {"r²SCAN": 2.17, "PBEsol": 2.62, "RPBE": 2.06}, "log10_of_the_hop's_rate_per_s": {"100 °C": {"r²SCAN": 6.5, "PBEsol": 6.6, "RPBE": 6.8, "spread": 0.3}, "400 °C": {"r²SCAN": 9.6, "PBEsol": 9.7, "RPBE": 9.8, "spread": 0.2}}, "in_r²SCAN": {"with_no_vacancy": {"distance_from_the_site_Å": 0.6, "neighbours": {"B": {"count": 4, "shortest_Å": 1.99, "mean_Å": 2.0}, "Ta": {"count": 5, "shortest_Å": 2.58, "mean_Å": 2.83}}, "charge_e": null, "moment_μB": 0.0}, "at_the_start": {"neighbours": {"B": {"count": 4, "shortest_Å": 2.0, "mean_Å": 2.04}, "Ta": {"count": 3, "shortest_Å": 2.66, "mean_Å": 2.79}}, "charge_e": null, "moment_μB": 0.0, "atoms_near": "B 0.07 -1.69 1.07; B -0.79 -0.38 1.82; B -0.16 1.31 1.54; B -1.42 0.02 -1.55; B 1.52 1.64 1.09; B 2.23 0.44 -1.33; Ta -2.03 -1.72 0.16; B 2.73 0.63 0.46; Ta 1.66 -0.32 2.29; Ta 0.64 -0.40 -2.77; B 1.25 1.76 -1.99; B -1.31 2.50 0.95; B -1.33 -1.64 -2.20; Ta -2.75 0.89 1.32; B -2.75 1.09 -1.50; B 0.02 -2.79 -2.00; B 1.23 -2.66 1.81; B 0.58 3.23 -1.16; B 0.98 1.88 2.81; Ta -0.99 2.25 -2.53; B 2.65 -1.01 -2.19"}, "at_the_top": {"neighbours": {"B": {"count": 2, "shortest_Å": 1.88, "mean_Å": 1.89}, "Ta": {"count": 3, "shortest_Å": 2.65, "mean_Å": 2.77}}, "charge_e": null, "moment_μB": 0.0, "atoms_near": "B -0.79 0.22 1.70; B -0.77 -0.79 -1.55; B 0.20 -2.16 -0.83; B 0.40 -0.76 2.46; Ta -1.21 -2.08 1.13; Ta -0.18 1.51 -2.18; B -2.15 0.33 -1.54; B 1.95 1.02 -1.78; B 1.42 2.36 -0.73; B 1.97 -0.37 2.08; Ta -2.88 0.20 0.82; B 2.95 -0.39 0.61; B 2.89 -0.36 -1.14; B 2.60 1.09 1.51; B -2.28 1.97 -1.07; B -1.62 1.56 2.35; Ta 1.33 -1.04 -2.79; B 1.87 2.52 1.04; Ta 0.80 1.61 2.88; B -0.78 -2.30 -2.39"}, "moving_most_across_the_top": "the guest", "at_the_end": {"neighbours": {"B": {"count": 3, "shortest_Å": 2.02, "mean_Å": 2.06}, "Ta": {"count": 4, "shortest_Å": 2.59, "mean_Å": 2.94}}, "charge_e": null, "moment_μB": 0.0}, "jump_Å": 2.79, "neighbours_left_behind": 5, "other_atoms_that_moved_over_1_Å": [], "band": [[0.0, 0.0], [0.2, -0.04], [0.5, 0.05], [1.1, 0.24], [1.7, 0.34], [2.2, 0.44], [2.5, 0.42], [2.8, 0.4]], "band's_warnings": ["neb_end_point"], "moved_with_spin": false, "rise_in_the_cell's_pressure_from_start_to_top_GPa": 0.34, "estimated_change_at_a_relaxed_volume_eV": {"barrier": 0.01}}, "notes_on_the_results": {"doubts": ["The end lies under 0.05 eV below the top, on the band or in the single points, so the guest may fall straight back."]}}, {"hop": 4, "cell": 3, "between_sites_of": "Ta", "doubts": ["At the start, the guest lies over 1 Å from its place in the hop of the host's own atom."], "barrier_eV": {"r²SCAN": 0.66, "PBEsol": 0.58, "RPBE": 0.64}, "end_over_start_eV": {"r²SCAN": 0.14, "PBEsol": 0.18, "RPBE": 0.14}, "substitution_energy_eV": {"r²SCAN": 1.55, "PBEsol": 1.56, "RPBE": 1.44}, "binding_to_the_vacancy_eV": {"r²SCAN": -0.1, "PBEsol": -0.13, "RPBE": -0.08}, "activation_over_the_host's_own_atom_eV": {"r²SCAN": -0.33, "PBEsol": -0.27, "RPBE": -0.29}, "barrier_of_the_host's_own_atom_eV": {"r²SCAN": 1.09, "PBEsol": 0.97, "RPBE": 1.02}, "vacancy's_formation_energy_with_no_guest_eV": {"r²SCAN": 2.67, "PBEsol": 2.96, "RPBE": 2.54}, "log10_of_the_hop's_rate_per_s": {"100 °C": {"r²SCAN": 4.0, "PBEsol": 5.1, "RPBE": 4.2, "spread": 1.1}, "400 °C": {"r²SCAN": 8.2, "PBEsol": 8.8, "RPBE": 8.3, "spread": 0.6}}, "in_r²SCAN": {"with_no_vacancy": {"distance_from_the_site_Å": 0.9, "neighbours": {"B": {"count": 5, "shortest_Å": 2.04, "mean_Å": 2.12}, "Ta": {"count": 3, "shortest_Å": 2.58, "mean_Å": 2.64}}, "charge_e": null, "moment_μB": 0.0}, "at_the_start": {"neighbours": {"B": {"count": 5, "shortest_Å": 1.99, "mean_Å": 2.07}, "Ta": {"count": 3, "shortest_Å": 2.56, "mean_Å": 2.63}}, "charge_e": null, "moment_μB": 0.0, "atoms_near": "B -1.82 -0.38 0.71; B -1.31 1.21 0.92; B -1.52 -1.17 -0.77; B 0.26 1.75 1.09; B 1.11 -1.58 1.04; B -0.84 -0.31 -2.07; B 1.99 0.26 -1.42; Ta -0.28 -0.21 2.54; Ta 0.84 -2.08 -1.26; Ta 2.44 0.67 1.03; B 0.83 -0.19 -2.63; B -1.80 1.42 -1.80; B -0.10 -2.55 1.72; B -2.49 -1.08 2.13; B 0.99 2.03 2.62; B 1.66 2.88 1.16; B -0.86 2.74 -2.06"}, "at_the_top": {"neighbours": {"B": {"count": 2, "shortest_Å": 1.98, "mean_Å": 1.99}, "Ta": {"count": 3, "shortest_Å": 2.78, "mean_Å": 2.87}}, "charge_e": null, "moment_μB": 0.0, "atoms_near": "B 0.32 0.29 1.93; B 1.74 -0.92 -0.37; B -1.14 -0.74 1.82; B 0.37 1.87 1.25; B 1.80 0.89 -1.27; B -2.13 0.11 -1.25; B 0.65 -2.32 -0.67; B -1.03 0.57 -2.38; Ta 2.47 0.86 0.93; Ta 1.10 -1.99 1.80; Ta 0.95 -0.98 -2.58; B -1.08 2.64 0.88; B -0.53 -2.80 -1.84; B -0.37 -0.58 3.37; Ta -3.33 0.56 0.69; B -2.67 -1.40 1.68; Ta 0.85 3.33 -0.45; B 2.28 -2.62 -0.15; B -3.13 -1.19 -1.03; B 3.16 -1.36 0.71"}, "moving_most_across_the_top": "the guest", "at_the_end": {"neighbours": {"B": {"count": 3, "shortest_Å": 1.99, "mean_Å": 2.05}, "Ta": {"count": 5, "shortest_Å": 2.58, "mean_Å": 2.75}}, "charge_e": null, "moment_μB": 0.0}, "jump_Å": 4.05, "neighbours_left_behind": 8, "other_atoms_that_moved_over_1_Å": [], "band": [[0.0, 0.0], [0.6, 0.22], [1.2, 0.4], [1.8, 0.53], [2.4, 0.57], [3.0, 0.65], [3.7, 0.3], [4.0, 0.12]], "other_bands'_tops_eV": ["0.65"], "moved_with_spin": false, "rise_in_the_cell's_pressure_from_start_to_top_GPa": -0.38, "estimated_change_at_a_relaxed_volume_eV": {"barrier": -0.03}}}], "run_times": ["r²SCAN relaxations and elastic bands in our DFT code, for a hop into a vacancy, 4 runs (119 atoms): 23 to 34 s each on one H200.", "searches for lower electronic states, and single points in r²SCAN, PBEsol and RPBE, in our DFT code, 7 runs (119 to 120 atoms): 27 to 85 s each on one H200.", "a search for paths on the learned potential PET-MAD-S 1.6, 4 runs (119 atoms): 531 to 785 s each on 4 vCPUs (AMD EPYC, Intel Xeon).", "r²SCAN relaxations and elastic bands in our DFT code, for a hop into a vacancy, 4 runs (119 atoms): 16 to 46 s each on one H100.", "searches for lower electronic states, and single points in r²SCAN, PBEsol and RPBE, in our DFT code, 8 runs (119 to 120 atoms): 26 to 69 s each on one H100.", "r²SCAN relaxations in our DFT code, of a guest on the host's site, 4 runs (120 atoms): 118 to 220 s each on 8 vCPUs (AMD EPYC 9755).", "r²SCAN relaxation of an element's crystal in our DFT code, 2 runs (1 to 2 atoms): 7 to 11 s each on 8 vCPUs (AMD EPYC).", "PBEsol relaxation of an element's crystal in our DFT code, 2 runs (1 to 2 atoms): 6 to 8 s each on 8 vCPUs (AMD EPYC).", "RPBE relaxation of an element's crystal in our DFT code, 2 runs (1 to 2 atoms): 6 to 9 s each on 8 vCPUs (AMD EPYC)."]}